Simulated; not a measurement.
{"material": "amorphous SiO₂/largely crystalline HfO₂ with an oxide layer of 75% Sc and 25% Al", "family": "dipole layers between amorphous silica and largely crystalline hafnia", "design": {"dopant": "Sc", "codopant": "Al", "share": 25}, "added_cations_1e14_per_cm2": {"Al": 1.81, "Sc": 5.44}, "method": "Learned potentials made this structure. NEP89 quenched the two films, and PET-MAD relaxed them, and then, with every mass set to 25 u, melted the middle of the stack at 5000 K, held it at 3200 K for 4.5 ps, cooled it to 1400 K in 9 ps and then to 100 K, and relaxed it. r²SCAN at 500 eV (PAW, Γ point, dipole correction) then relaxed it for up to 12 steps, towards 0.12 eV/Å. Atoms tagged 0 stayed where the potentials put them, and those tagged 2 moved as one body. The undoped stacks' and crystalline oxides' values were calculated beforehand in the DFT code, with the same PAW files. A threshold shift is the vacuum step of a blank, which is the same stack with a layer of HfO₂, less this stack's.", "check_against_measurements": "This method missed its check: for six elements, differences between mean shifts were 0.32 V off, where 0.25 was allowed and predicting no change gives 0.44. That supports a large change's direction, and not its size. The other quantities are unchecked. Measured with Al alone, in other stacks: +40 mV for each 10¹⁴/cm² (Suarez-Segovia et al., IEEE Electron Device Letters), and +0.12 V for 0.56 nm of its oxide (Zheng et al., IEEE Transactions on Electron Devices, 2022). Measured with Sc alone, in other stacks: −0.05 V for a whole film of its oxide, with fixed charge taken out (Adachi et al., ECS Transactions 11(4), 157, 2007).", "limits": "There is no silicon channel, gate metal or fixed charge, and the layer was put at the interface by hand. The potentials have no explicit long-range electrostatics. PET-MAD's energies favour large dipoles more than r²SCAN's do, so it probably exaggerates differences between layers. The slab's free faces can set its gap. The melt's height is fixed by an assumed volume for each oxide, which the added thickness mostly repeats.", "note": "This is one small glass. Its step scatters from glass to glass by 0.6 to 1.2 V, depending on the layer, so only the mean of many is a prediction. A state's shares are as the DFT code divides it among the atoms, and another division would give other shares.", "zero_of_the_shifts": "The blank only adds HfO₂ to HfO₂, which should shift nothing, yet its vacuum step lies 0.26 ± 0.05 V from that of the stack with no layer, for an unknown cause. So the zero of these shifts is unsure by about that much, and those from the blank were mostly more negative than the measured ones. This layer's mean shift is negative from the blank and positive from the stack with no layer, so the calculation doesn't show which way it moves a threshold.", "threshold_shift_of_all_cells_V": {"mean": -0.063, "standard_error": 0.067, "cells": 127, "mean_from_the_stack_with_no_layer": 0.198}, "r2SCAN": {"vacuum_step_hafnia_less_silica_eV": -1.552, "slab_gap_eV": 3.625, "highest_filled_state_shares": {"O": 0.93, "Si": 0.0, "Hf": 0.03, "Sc": 0.04, "Al": 0.0}, "lowest_empty_state_shares": {"O": 0.38, "Si": 0.0, "Hf": 0.56, "Sc": 0.06, "Al": 0.0}, "threshold_shift_V": -0.088, "largest_force_left_eV_per_angstrom": 0.101, "dopants": {"Al": {"effective_coordination_number": 4.92, "oxygen_bond_angstrom": 1.829, "share_of_its_oxygens_on_Si": 0.5, "share_of_its_oxygens_on_Hf": 0.6}, "Sc": {"effective_coordination_number": 4.28, "oxygen_bond_angstrom": 2.035, "share_of_its_oxygens_on_Si": 0.52, "share_of_its_oxygens_on_Hf": 0.56}}, "Si_O_Si_bridges": 39, "oxygens_on_one_Si": 18, "O_O_bonds": 0}, "HSE06_on_that_structure": {"vacuum_step_hafnia_less_silica_eV": -1.692, "slab_gap_eV": 4.681}, "structure_from_the_learned_potentials": {"cell_angstrom": [10.5, 10.5, 29.0], "elements": "O O Si O Si O Si O O O O Si O Si O O Si O O O O O O Si O O O O Si O O O Si Si Si O O Si O O Si O Si O O Si Si O O Si O Si Si O Si Si O O O O O O O O O O O Si O O Si Si O O Hf Hf O O O Hf Hf O O O O Hf Hf O Hf O Hf Hf O O O O O O O Hf Hf O O O O O O O O O Hf Hf O O O Hf Hf O O Hf O Hf O O O O Hf O Hf Hf O Hf Hf O O O O O Hf O Hf O O O O O O O O Sc O O O Al Sc O O Al Sc Sc O Sc O Sc", "tags": "00001100111011010101000000110000100001011011001110101111010001100100101011122122111212212221211121221111211112211212122221222111222112221212122111111111111111111111", "positions_angstrom": [[2.664, 7.051, 7.68], [5.564, 3.476, 8.151], [6.219, 0.589, 7.181], [2.446, 10.055, 9.091], [1.456, 5.232, 12.712], [5.723, 8.569, 11.661], [6.163, 3.412, 6.651], [1.375, 8.033, 5.647], [9.863, 1.744, 11.696], [6.855, 6.621, 10.317], [5.664, 0.711, 10.738], [8.824, 4.387, 7.469], [1.187, 5.784, 11.227], [2.91, 2.368, 16.304], [7.292, 1.156, 8.293], [9.033, 7.008, 15.053], [5.41, 6.345, 6.157], [4.217, 7.016, 10.065], [6.736, 7.254, 5.848], [0.113, 10.177, 10.366], [0.376, 8.959, 7.899], [8.032, 5.595, 8.149], [9.531, 3.603, 8.709], [0.558, 3.048, 8.731], [3.46, 4.846, 8.73], [6.916, 9.828, 6.447], [1.897, 1.958, 12.57], [7.292, 2.623, 10.781], [0.179, 8.973, 6.3], [4.008, 6.889, 5.463], [3.392, 2.081, 8.751], [5.607, 4.732, 5.834], [0.71, 2.599, 11.691], [7.649, 8.38, 6.639], [3.836, 6.4, 8.607], [9.908, 4.815, 6.328], [5.872, 1.86, 6.184], [9.518, 0.155, 11.458], [5.21, 6.528, 7.756], [1.302, 7.971, 10.12], [7.144, 2.832, 12.41], [7.77, 8.082, 8.249], [5.1, 6.463, 14.034], [9.488, 6.766, 9.851], [9.162, 8.438, 6.001], [3.307, 0.58, 8.129], [8.013, 6.796, 9.201], [10.098, 7.535, 12.228], [7.08, 3.841, 15.554], [0.934, 4.253, 6.223], [0.355, 3.927, 12.657], [4.21, 3.451, 9.015], [7.046, 1.185, 9.993], [2.083, 3.605, 15.58], [1.03, 9.333, 9.326], [5.498, 7.097, 11.074], [0.987, 2.714, 5.601], [4.484, 3.44, 10.592], [1.383, 4.032, 7.752], [1.86, 5.415, 5.59], [4.829, 0.07, 7.877], [1.166, 3.01, 10.213], [8.091, 0.091, 10.668], [2.594, 0.757, 6.674], [7.766, 3.491, 6.669], [2.881, 4.528, 12.863], [0.278, 0.039, 5.794], [2.464, 6.873, 6.06], [4.403, 2.462, 15.732], [0.528, 1.597, 7.983], [0.218, 7.033, 10.858], [1.073, 1.298, 6.453], [6.535, 6.771, 14.722], [7.017, 9.553, 14.226], [3.367, 9.452, 15.035], [2.508, 8.718, 23.116], [1.037, 8.721, 21.722], [2.569, 2.498, 17.877], [9.008, 8.729, 21.515], [2.51, 1.716, 23.115], [7.366, 8.617, 19.709], [0.578, 9.118, 17.593], [7.926, 6.857, 19.324], [1.362, 10.469, 23.537], [7.539, 1.052, 16.031], [2.509, 5.214, 23.113], [10.425, 3.467, 22.0], [8.946, 4.536, 17.673], [7.762, 5.22, 23.1], [3.807, 6.967, 23.486], [5.172, 6.968, 22.01], [3.654, 1.777, 19.313], [3.805, 10.467, 23.491], [4.436, 3.649, 19.765], [9.887, 1.383, 14.871], [2.807, 10.252, 19.33], [9.008, 1.718, 21.518], [6.913, 8.878, 17.506], [1.04, 5.217, 21.717], [5.169, 10.468, 22.013], [3.806, 5.607, 19.294], [9.251, 9.514, 15.467], [0.129, 10.5, 19.973], [3.386, 5.538, 17.392], [3.754, 8.722, 21.53], [4.645, 5.059, 14.776], [1.418, 9.174, 14.866], [9.731, 4.01, 15.186], [5.026, 1.294, 18.106], [6.284, 8.719, 21.717], [5.173, 3.467, 22.01], [6.811, 0.55, 17.822], [7.783, 2.231, 18.426], [6.286, 1.716, 21.723], [8.208, 10.356, 19.204], [10.427, 6.968, 21.999], [1.058, 8.735, 19.415], [9.059, 6.972, 23.468], [6.616, 10.466, 23.535], [7.761, 8.72, 23.102], [9.012, 5.22, 21.515], [4.129, 8.867, 18.813], [1.362, 3.468, 23.537], [9.057, 10.471, 23.478], [3.758, 1.715, 21.529], [10.177, 3.432, 19.923], [5.96, 10.267, 12.529], [0.044, 7.052, 19.889], [7.763, 1.717, 23.106], [10.424, 10.471, 22.003], [3.806, 3.464, 23.486], [0.364, 0.026, 16.261], [8.651, 2.942, 16.597], [6.286, 5.22, 21.716], [6.617, 3.472, 23.531], [1.364, 6.966, 23.531], [2.675, 7.465, 19.202], [9.056, 3.47, 23.471], [7.585, 8.287, 15.657], [3.758, 5.214, 21.53], [9.487, 1.62, 19.383], [1.04, 1.719, 21.721], [6.618, 6.97, 23.53], [5.613, 9.904, 19.73], [1.261, 6.147, 14.045], [2.226, 0.957, 15.755], [9.436, 9.998, 12.932], [3.907, 7.476, 14.538], [10.186, 1.561, 17.461], [0.592, 2.842, 14.44], [4.064, 9.185, 16.849], [5.225, 6.222, 12.439], [4.316, 10.428, 13.583], [8.414, 0.373, 14.393], [9.283, 5.41, 19.363], [7.45, 1.346, 13.111], [7.912, 4.147, 12.865], [5.508, 3.484, 14.906], [2.787, 5.539, 15.508], [3.755, 2.902, 12.227], [5.6, 2.976, 13.151], [10.352, 8.144, 14.018], [5.142, 7.041, 19.725], [8.26, 5.173, 14.505]]}, "structure_after_r2SCAN": {"cell_angstrom": [10.5, 10.5, 29.0], "elements": "O O Si O Si O Si O O O O Si O Si O O Si O O O O O O Si O O O O Si O O O Si Si Si O O Si O O Si O Si O O Si Si O O Si O Si Si O Si Si O O O O O O O O O O O Si O O Si Si O O Hf Hf O O O Hf Hf O O O O Hf Hf O Hf O Hf Hf O O O O O O O Hf Hf O O O O O O O O O Hf Hf O O O Hf Hf O O Hf O Hf O O O O Hf O Hf Hf O Hf Hf O O O O O Hf O Hf O O O O O O O O Sc O O O Al Sc O O Al Sc Sc O Sc O Sc", "tags": "00001100111011010101000000110000100001011011001110101111010001100100101011122122111212212221211121221111211112211212122221222111222112221212122111111111111111111111", "positions_angstrom": [[2.664, 7.051, 7.68], [5.564, 3.476, 8.151], [6.219, 0.589, 7.181], [2.446, 10.055, 9.091], [1.524, 5.204, 12.658], [5.753, 8.528, 11.645], [6.163, 3.412, 6.651], [1.375, 8.033, 5.647], [9.915, 1.736, 11.613], [6.931, 6.626, 10.301], [5.69, 0.718, 10.698], [8.824, 4.387, 7.469], [1.298, 5.758, 11.166], [3.093, 2.257, 16.165], [7.292, 1.156, 8.293], [9.168, 6.902, 15.017], [5.41, 6.345, 6.157], [4.244, 7.018, 10.052], [6.736, 7.254, 5.848], [0.113, 10.183, 10.286], [0.376, 8.959, 7.899], [8.032, 5.595, 8.149], [9.531, 3.603, 8.709], [0.558, 3.048, 8.731], [3.46, 4.846, 8.73], [6.916, 9.828, 6.447], [1.954, 1.941, 12.501], [7.362, 2.608, 10.708], [0.179, 8.973, 6.3], [4.008, 6.889, 5.463], [3.392, 2.081, 8.751], [5.607, 4.732, 5.834], [0.758, 2.588, 11.629], [7.649, 8.38, 6.639], [3.836, 6.4, 8.607], [9.908, 4.815, 6.328], [5.872, 1.86, 6.184], [9.55, 0.148, 11.391], [5.21, 6.528, 7.756], [1.337, 7.981, 10.15], [7.269, 2.802, 12.336], [7.77, 8.082, 8.249], [5.252, 6.378, 13.909], [9.576, 6.746, 9.756], [9.162, 8.438, 6.001], [3.307, 0.58, 8.129], [8.07, 6.8, 9.182], [10.066, 7.365, 12.188], [7.275, 3.745, 15.46], [0.934, 4.253, 6.223], [0.432, 3.912, 12.588], [4.21, 3.451, 9.015], [7.071, 1.177, 9.96], [2.23, 3.502, 15.514], [1.049, 9.313, 9.313], [5.554, 7.069, 11.023], [0.987, 2.714, 5.601], [4.481, 3.437, 10.594], [1.383, 4.032, 7.752], [1.86, 5.415, 5.59], [4.829, 0.07, 7.877], [1.227, 3.024, 10.174], [8.098, 0.064, 10.642], [2.594, 0.757, 6.674], [7.766, 3.491, 6.669], [2.936, 4.493, 12.935], [0.278, 0.039, 5.794], [2.464, 6.873, 6.06], [4.557, 2.386, 15.543], [0.528, 1.597, 7.983], [0.269, 6.975, 10.818], [1.073, 1.298, 6.453], [6.683, 6.722, 14.577], [7.171, 9.487, 14.106], [3.532, 9.357, 14.846], [3.013, 8.589, 22.838], [1.543, 8.592, 21.444], [2.825, 2.339, 17.753], [9.513, 8.6, 21.237], [3.015, 1.587, 22.837], [7.798, 8.468, 19.459], [0.978, 8.968, 17.336], [8.466, 6.775, 19.02], [1.867, 10.34, 23.259], [7.788, 0.935, 15.907], [3.014, 5.085, 22.835], [10.931, 3.338, 21.722], [9.239, 4.394, 17.492], [8.268, 5.09, 22.822], [4.312, 6.837, 23.208], [5.677, 6.839, 21.732], [4.036, 1.64, 19.086], [4.311, 10.338, 23.213], [4.889, 3.514, 19.48], [10.074, 1.264, 14.687], [3.265, 10.098, 19.105], [9.514, 1.589, 21.24], [7.044, 8.754, 17.394], [1.546, 5.087, 21.439], [5.675, 10.339, 21.735], [4.293, 5.479, 19.024], [9.42, 9.388, 15.357], [0.599, 10.388, 19.692], [3.687, 5.37, 17.183], [4.26, 8.593, 21.252], [4.85, 4.978, 14.668], [1.582, 9.111, 14.62], [9.916, 3.893, 15.018], [5.329, 1.171, 17.797], [6.789, 8.59, 21.439], [5.678, 3.338, 21.732], [7.14, 0.458, 17.723], [8.131, 2.097, 18.324], [6.791, 1.587, 21.445], [8.672, 10.163, 18.912], [10.932, 6.839, 21.721], [1.555, 8.614, 19.138], [9.564, 6.842, 23.19], [7.121, 10.337, 23.257], [8.266, 8.59, 22.824], [9.517, 5.091, 21.237], [4.629, 8.764, 18.551], [1.867, 3.339, 23.259], [9.562, 10.342, 23.2], [4.263, 1.586, 21.251], [10.674, 3.292, 19.652], [6.098, 10.235, 12.45], [0.577, 6.907, 19.621], [8.269, 1.588, 22.828], [10.929, 10.342, 21.725], [4.311, 3.334, 23.208], [0.582, -0.113, 16.046], [8.887, 2.816, 16.424], [6.791, 5.09, 21.438], [7.122, 3.342, 23.253], [1.87, 6.836, 23.253], [3.194, 7.362, 18.937], [9.562, 3.341, 23.193], [7.728, 8.204, 15.524], [4.263, 5.085, 21.252], [9.919, 1.491, 19.138], [1.545, 1.59, 21.443], [7.123, 6.841, 23.252], [6.037, 9.912, 19.551], [1.322, 6.138, 13.977], [2.422, 0.858, 15.583], [9.529, 9.932, 12.822], [4.032, 7.372, 14.361], [10.5, 1.486, 17.203], [0.803, 2.717, 14.324], [4.315, 9.076, 16.606], [5.331, 6.11, 12.324], [4.462, 10.439, 13.481], [8.585, 0.276, 14.261], [9.779, 5.278, 19.102], [7.595, 1.325, 13.044], [8.038, 4.125, 12.755], [5.703, 3.418, 14.811], [2.961, 5.409, 15.33], [3.855, 2.848, 12.24], [5.739, 2.939, 13.058], [10.516, 7.974, 13.95], [5.659, 6.934, 19.448], [8.453, 5.088, 14.404]]}, "run_times": ["melt and quench of 2 cells with the learned potential PET-MAD, 64 runs (164 atoms): 2,057 to 5,938 s each on 4 vCPUs (AMD EPYC, Intel Xeon).", "r²SCAN relaxation, 128 runs (164 atoms): 103 to 852 s each on 16 vCPUs (AMD EPYC, Intel Xeon).", "HSE06 single point, 4 runs (164 atoms): 403 to 654 s each on 16 vCPUs (AMD EPYC)."]}